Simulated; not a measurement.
{"formula": "Ca2Mn2O5", "space_group": "Cm", "property": "Bader charges", "method": {"name": "r²SCAN+U (U = 1.7 eV on Mn), with Bader's analysis of the density", "program": "our DFT code", "known_error": "In our tests on over 100 crystals, our DFT code's and VASP's mean charges of an element differed by 0.01 e in the median, and by about 0.3 e at most, in perchlorates, where our DFT code's match a calculation with all the electrons."}, "notes": ["Sites are numbered by element in the order of the structure's list, and are given only where an element's atoms differ by 0.05 e or more.", "A Bader charge is not an oxidation state: in a salt it's usually smaller, and in an alloy it also counts how the atoms share the space.", "Our own script averages the atoms' charges, and gives any maximum of the density on a bond between two like atoms of a non-metal or metalloid to those atoms.", "Electrons between the atoms, as in an electride, count as an atom's unless the density has a maximum there.", "The remaining notes are on the crystal's structure and ground state.", "r²SCAN+U can choose the wrong magnetic order, or give one to a crystal that really has none."], "caution": "The crystal's structure or ground state is in some doubt; see the notes after the results.", "structure": {"cell": {"a": 7.668, "b": 14.959, "c": 5.374, "beta": 134.14}, "sites": [["Ca", "4b", 0, 0.1417, 0], ["Ca", "4b", 0.0439, 0.356, 0.0311], ["Mn", "2a", 0.0895, 0, 0.6182], ["Mn", "2a", 0.4644, 0, 0.5086], ["Mn", "4b", 0.0173, 0.2489, 0.5042], ["O", "2a", 0.1399, 0, 0.0474], ["O", "2a", 0.4433, 0, 0.85], ["O", "4b", 0.0705, 0.3825, 0.5655], ["O", "4b", 0.2654, 0.2337, 0.004], ["O", "4b", 0.2703, 0.2422, 0.5095], ["O", "4b", 0.4634, 0.379, 0.42]], "relaxed_in": "r²SCAN+U (U = 1.7 eV on Mn)", "starting_structure": "a calculated one from the Materials Project"}, "values": {"mean_charges_e": {"Ca": 1.59, "Mn": 1.73, "O": -1.33}, "charges_of_unlike_sites_e": {"Mn1": 1.48, "Mn2": 1.68, "Mn3": 1.89, "O1": -1.39, "O2": -1.37, "O3": -1.31, "O4": -1.31, "O5": -1.31, "O6": -1.34}, "mean_basin_volumes_Å3": {"Ca": 11.6, "Mn": 9.2, "O": 13.8}}, "ground_state": {"method": "r²SCAN+U", "program": "our DFT code", "energy_above_hull_meV_per_atom": 70, "magnetic_order": "ferromagnetic", "kind_of_order_is_decided_in_this_method": false}, "notes_on_the_results": {"notes": ["The remaining notes are on the crystal's structure and ground state.", "Another structure of this formula, one from the Materials Project in space group Pbam, lies 37 meV per atom below the crystal.", "The crystal comes out as a metal with its U, which suits insulators: a U favours moments, and an order of charges or orbitals that would open a gap can be missed."]}, "run_times": {"this_property": ["Our DFT code, r²SCAN+U single point with Bader charges (18 atoms, 400 k-points, spin-polarised): 2.6 min on 16 vCPUs (Intel Xeon)."]}}